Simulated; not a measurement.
{"formula": "KTl3(SeO3)2", "space_group": "P-3m1", "property": "effective masses", "method": {"name": "r²SCAN without spin–orbit coupling or phonons, as the bare bands' conductivity masses, averaged over each edge's carriers at 300 K", "program": "The DFT code and BoltzTraP2 26.3.1", "known_error": "Without spin–orbit coupling, masses in compounds of Tl, Pb, Bi, Po or At can be far off, and in our tests on two lead chalcogenides were about four times the measured ones or more."}, "notes": ["A carrier's mass is the harmonic mean over directions.", "The distance to the next band is the least at one k-point, among the states within 0.1 eV of the edge.", "Spin–orbit coupling on its heavy atoms can change the masses markedly.", "Coordinates of k are in the reciprocal axes of the conventional cell.", "The remaining notes are on the crystal's structure and ground state.", "The gap in r²SCAN is typically 20 to 30% too narrow, by our tests.", "With spin–orbit coupling a gap in r²SCAN is usually too narrow, so it needn't be nearer the real one than the gap without."], "values": {"electron_mass_mₑ": 1.1, "electron_masses_by_direction_mₑ": {"in the ab plane": 1.1, "along c": 1.2}, "electron_density_of_states_mass_mₑ": 3.1, "effective_density_of_conduction_states_at_300_K_per_cm3": 1.4e+20, "conduction_bottom_at": "L", "distance_to_the_next_conduction_band_eV": 0.19, "hole_mass_mₑ": 1.8, "hole_masses_by_direction_mₑ": {"in the ab plane": 8.7, "along c": 0.71}, "hole_density_of_states_mass_mₑ": 8.5, "effective_density_of_valence_states_at_300_K_per_cm3": 6.2e+20, "valence_top_at": "near k = (0.14, 0.14, 0)", "distance_to_the_next_valence_band_eV": 0.0}, "structure": {"cell": {"a": 6.235, "c": 7.21}, "sites": [["K", "1a", 0, 0, 0], ["Tl", "1b", 0, 0, 0.5], ["Tl", "2d", "1/3", "2/3", 0.1437], ["Se", "2d", "1/3", "2/3", 0.676], ["O", "6i", 0.1922, 0.8078, 0.7794]], "relaxed_in": "r²SCAN", "starting_structure": "a calculated one from the Open Quantum Materials Database"}, "ground_state": {"method": "r²SCAN", "program": "dft", "energy_above_hull_meV_per_atom": 16, "magnetic_order": "none"}, "run_times": {"this_property": ["r²SCAN single point with band energies, 2 runs (12 atoms, 4×4×4 k-mesh): 8 s (bands at 1 k-point) and 18 s (bands at 38 k-points) on 4 vCPUs (Intel Xeon).", "r²SCAN single point with band energies, 4 runs (12 atoms, 4×4×4 k-mesh): from 11 s (bands at 227 k-points) to 30 s (bands at 320 k-points) on 16 vCPUs (Intel Xeon), summing to 89 s.", "BoltzTraP2, band interpolation and Boltzmann transport (12 atoms, 6 bands, 480 irreducible k-points): 6 s on 4 vCPUs (AMD EPYC).", "Together these used 26 vCPU-minutes."]}}